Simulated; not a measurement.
{"step": "Ru(chd)* → Ru(cyclo[CH2CHCHCHCHCH])* + H*", "abbreviations": {"chd": "1,3-cyclohexadiene, C6H8"}, "face": "Ru(10-15)", "about": "Part of a network of reactions for the thermal atomic layer deposition of Ru on itself. The slab was cut from the crystal at rev-vdW-DF2's lattice (a = 2.711, c = 4.276 Å), and is 7.2 Å thick, with its lowest 50% of atoms held. It has narrow (0001) terraces, between steps of both close-packed sorts. In rev-vdW-DF2's tests of this slab with Cl, CO and an adatom, a finer k-mesh than the energies' moved an energy of adsorption by up to 0.01 eV (0.6%), a wider cell (where the site was the same) by 0.01 eV (0.6%), and more held layers by 0.13 eV (7.0%), where the percentages are of those energies' mean size.", "method": "Plane-wave PAW DFT in our DFT code. rev-vdW-DF2 made the structures and vibrations, from starts that learned potentials proposed, and r²SCAN+rVV10, optB88-vdW and RPBE are single points on those structures. optB88-vdW is close kin to rev-vdW-DF2, so their agreement shows little, and RPBE has no dispersion, so it binds large fragments too weakly. A star marks what is adsorbed. Each fragment is alone in its cell on a clean face, where a film that grows is crowded and rough. Energies are electronic, with no zero-point energy unless they say so. The slab is Ru80, with its lowest 40 atoms held, in a cell of 1.35 nm² by 25 Å, with a dipole correction. Its k-mesh is 2×2 shifted for structures and 3×3 for energies, which are extrapolated from a Gaussian smearing of 0.2 eV. Each energy had a search for lower electronic states. rev-vdW-DF2's also tested for a magnet, and the other methods have spin only where it found one. Wavenumbers are with the slab held still, so by the reduced mass the stretch of a bond to one of its atoms is too low, by up to about half where that atom is much the lighter. Reactants and products are each at their lowest found, and apart, from runs that aren't among those timed here. Atoms count as bonded within 1.22 times the sum of their covalent radii plus 0.1 Å, and hollows of different stacking aren't told apart.", "search": "The learned potential PET-MAD began 18 scans and 40 guesses with the bonds half made, and refined the lowest, which it also tried at 24 other places. Another learned potential climbed from 32 copies of the lowest tops. DFT tried 4 of the lowest paths, and a lower one may exist. Moves between sites and conformers are taken to be faster than the step. One calculator jumped between all these structures, which is the likely cause of any warning on its trajectory's energy.", "known_errors": ["Against 15 barriers of small molecules on Ru, Rh, Ir and NiAl, derived from measurements (three are those of functionals that match molecular beams, one of them RPBE), the mean absolute error was 0.41 eV (46% of the mean size) in rev-vdW-DF2, 0.50 (55%) in r²SCAN+rVV10, 0.35 (39%) in optB88-vdW and 0.16 (18%) in RPBE. On average rev-vdW-DF2 put the 7 from the gas 0.56 eV (77%) too low, the 5 splittings on the surface 0.29 eV (31%) too low and the 3 recombinations 0.28 eV (22%) too high. In rev-vdW-DF2, 29 differences between them of over 0.2 eV (0.87 on average) were 58% off, and 86% had the right sign. So rev-vdW-DF2 missed our pass mark (0.2 eV and 25%, with differences under 50% off and 85% right in sign). RPBE met it. Trends between faces are barely tested. No measured case had a halogen, a precursor or a large ligand, or was on Mo or a silicide.", "In all 26 whole reactions that were checked against tabulated enthalpies (of metal halides, carbonyls and RuO₄), all four methods put the way from the gaseous precursor to the film too far uphill, by a mean 1.6 to 1.9 eV a molecule (47% to 57% of the mean size). Their spread doesn't show this error, and how it's shared among the steps is unknown.", "A random 162 steps were searched again on PET-MAD alone, about three times as hard and from another seed. In rev-vdW-DF2 its top was over 0.1 eV lower (about 14% of a typical barrier) in 24, and that much higher in 11. Only 10 of the lower ones were converged saddles that lead to the products, and those were at most 0.5 eV lower.", "As a test of the program alone, VASP made r²SCAN+rVV10 single points on the same structures for 1099 steps of smaller fragments without spin. Its barriers differed from our DFT code's by a mean 0.004 eV (0.6% of their mean size), and by at most 0.03."], "outcome": "The top is a saddle that was converged on DFT's forces, with a negative curvature along its mode. DFT relaxations from its two sides gave the structures before and after it. Those could stop at 0.05 eV/Å, so either may be a shelf and no true minimum.", "top_above_the_reactants_eV": {"rev-vdW-DF2": 0.28, "r²SCAN+rVV10": 0.31, "optB88-vdW": 0.3, "RPBE": 0.3, "range": "0.03 eV, 10% of their mean size (0.03 eV without RPBE)"}, "reaction_energy_eV": {"rev-vdW-DF2": -0.43, "r²SCAN+rVV10": -0.45, "optB88-vdW": -0.43, "RPBE": -0.41, "range": "0.04 eV, 9% of their mean size (0.02 eV without RPBE)", "signs": "agree"}, "rates": {"about": "By transition-state theory, at kT/h over the highest in free energy of the top and the two sides, with no tunnelling, diffusion or count of equivalent paths. Where two fragments meet, a constant is per site, and is to be multiplied by both coverages. The adsorbate's atoms vibrate harmonically on a rigid slab, with imaginary modes and those under 50 cm⁻¹ raised to that, which understates the entropy of what is loosely bound.", "°C": [200, 300, 400], "forward": {"rev-vdW-DF2_zero_point_change_to_the_top_eV": -0.08, "rev-vdW-DF2_prefactor_over_the_top_at_300_°C_per_s": "4.7e+12", "log10_rate_constant_per_s": {"rev-vdW-DF2": [10.6, 11.0, 11.3], "r²SCAN+rVV10": [10.3, 10.7, 11.1], "optB88-vdW": [10.3, 10.8, 11.1], "RPBE": [10.4, 10.8, 11.1], "range": [0.3, 0.3, 0.2], "range_without_RPBE": [0.3, 0.3, 0.2]}}, "backward": {"rev-vdW-DF2_zero_point_change_to_the_top_eV": 0.01, "rev-vdW-DF2_prefactor_over_the_top_at_300_°C_per_s": "3.8e+12", "log10_rate_constant_per_s": {"rev-vdW-DF2": [5.0, 6.3, 7.3], "r²SCAN+rVV10": [4.4, 5.9, 6.9], "optB88-vdW": [4.7, 6.1, 7.1], "RPBE": [4.9, 6.3, 7.2], "range": [0.6, 0.4, 0.4], "range_without_RPBE": [0.6, 0.4, 0.4]}}}, "in_rev-vdW-DF2": {"apart": {"Ru(chd)*": "Ru to 5 Ru; C to 1 Ru; C to 2 Ru", "Ru(cyclo[CH2CHCHCHCHCH])*": "Ru to 5 Ru; C to 1 Ru (×4)", "H*": "H to 2 Ru"}, "along_the_path": {"before": {"eV_against_the_top_on_the_structures_mesh": -0.01, "parting_C11–H12_Å": 1.25, "bonded": "Ru to 5 Ru; C to 1 Ru (×4); H to 1 Ru"}, "top": {"eV_against_the_top_on_the_structures_mesh": 0.0, "parting_C11–H12_Å": 1.4, "bonded": "Ru to 5 Ru; C to 1 Ru (×4); H to 1 Ru"}, "after": {"eV_against_the_top_on_the_structures_mesh": -0.43, "parting_C11–H12_Å": 2.42, "bonded": "Ru to 5 Ru; C to 1 Ru (×4); H to 2 Ru"}}, "at_the_top": {"bonds_to_the_slab_Å": {"Ru1–Ru(s)": [2.48, 2.48, 2.5, 2.7, 2.79], "C2–Ru(s)": [2.2], "C4–Ru(s)": [2.39], "C11–Ru(s)": [2.32], "H12–Ru(s)": [1.76], "C14–Ru(s)": [2.23]}, "own_bonds_Å": {"C2–C4": 1.43, "Ru1–C6": 2.09, "C4–C6": 1.46, "C6–C8": 1.52, "C8–C11": 1.52, "C11–H12": 1.4, "C2–C14": 1.46, "C11–C14": 1.46}, "bader_charge_e": -0.21, "bader_charges_e": {"Ru1": 0.15, "C2": -0.11, "C4": -0.13, "C6": -0.15, "C8": 0.06, "C11": -0.06, "C14": -0.12}, "work_function_eV": {"clean": 4.87, "with_it": 4.16}, "d_band_centre_of_the_bonded_atoms_when_clean_eV": -1.45, "largest_move_of_a_slab_atom_Å": 0.12, "wavenumbers_cm-1": "550i 83 96 105 160 168 193 260 292 333 424 494 518 533 584 666 746 770 817 822 871 901 912 949 981 1051 1102 1120 1150 1182 1242 1293 1329 1349 1369 1397 1427 1625 2856 2965 2978 2994 3029 3059 3071", "structure_Å": "Ru1 0.00 0.00 0.52; C2 2.85 1.11 1.95; H3 3.54 1.91 2.19; C4 1.45 1.27 2.20; H5 1.07 2.27 2.43; C6 0.61 0.12 2.52; H7 -0.31 0.37 3.05; C8 1.32 -1.12 3.03; H9 0.64 -1.99 2.98; H10 1.58 -0.99 4.10; C11 2.60 -1.40 2.26; H12 2.22 -2.28 1.24; H13 3.22 -2.19 2.72; C14 3.38 -0.25 1.82; H15 4.47 -0.34 1.84; Ru(s) -0.08 1.43 -1.53; Ru(s) 0.25 -1.43 -1.49; Ru(s) -2.16 -0.25 -0.67; Ru(s) 2.12 1.55 -0.08; Ru(s) 2.50 -1.11 -0.03"}}, "doubts": ["Some of these results are doubtful; see the notes after them."], "notes_on_the_results": {"doubts": ["Ru(cyclo[CH2CHCHCHCHCH])* has a ring that lies on the slab, and holds its Ru by only one carbon, so it's well on the way to splitting."]}, "run_times": ["a search for a fragment's poses with the learned potential PET-MAD (95 atoms): 909 s on 16 vCPUs (AMD EPYC).", "a search for a step's saddles with the learned potential PET-MAD (95 atoms): 2,386 s on 16 vCPUs (Intel Xeon).", "rev-vdW-DF2 search for a saddle and its ends in our DFT code, with the learned potential PET-MAD choosing the steps, 2 runs (95 atoms): 674 to 2,470 s each on 16 vCPUs (AMD EPYC).", "rev-vdW-DF2 relaxation of a slab in our DFT code (80 atoms): 45 s on 16 vCPUs (AMD EPYC).", "rev-vdW-DF2 single point on a slab in our DFT code, with a search for lower electronic states, 3 runs (80 to 95 atoms): 31 to 1,426 s each on 16 vCPUs (AMD EPYC, Intel Xeon).", "r²SCAN+rVV10 single point on a slab in our DFT code, with a search for lower electronic states, 2 runs (80 to 95 atoms): 170 to 212 s each on 16 vCPUs (AMD EPYC).", "optB88-vdW single point on a slab in our DFT code, with a search for lower electronic states, 2 runs (80 to 95 atoms): 45 to 83 s each on 16 vCPUs (AMD EPYC).", "RPBE single point on a slab in our DFT code, with a search for lower electronic states, 2 runs (80 to 95 atoms): 39 to 56 s each on 16 vCPUs (AMD EPYC).", "searches for saddles and their ends with a learned potential, and not DFT (95 atoms): 38 s on one shared H100.", "rev-vdW-DF2 force constants of an adsorbate by finite differences in our DFT code, 3 runs (95 atoms): 706 to 2,414 s each on 16 vCPUs (AMD EPYC, Intel Xeon)."]}